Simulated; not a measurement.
{"film": "amorphous Ga–Zn oxide (Ga:Zn = 5:1)", "defect": "one added H", "method": "Plane-wave PAW DFT in VASP 6.6.1, with the potentials In_d, Ga_d_GW, Zn, O and H, at 450 eV, in a periodic amorphous cell of about 72 metal atoms, made self-consistent at the one k-point (¼, ¼, ¼). Each run begins with a rough one in PBEsol, which in a charged cell gives a BRMIX warning, as it starts from neutral atoms. Every run is a single point at a structure that r²SCAN relaxed in our DFT code, in a cell that a learned potential had quenched. A defect's structure is a minimum from a search about one site. It needn't be the lowest there, nor its charge the stable one. The cell has one defect for about 100 O, and a uniform background cancels any charge. Its O are matched to the perfect film's by the least movement, which also names any vacant site, and a distance from the defect is from the nearest of that site and its H. The O K edge is the absorption of X-rays by one O's 1s electron, in the dipole approximation, as the mean of three polarisations. The cell is made self-consistent, without spin, with a whole 1s electron or half of one taken from that O and from the cell, in the meta-GGA r²SCAN or LAK. With that density held, the empty levels are found at four special k-points. A line's energy is its level, plus the cost in total energy of the whole hole in the same functional, plus one constant for each method, which puts crystalline ZnO's highest peak at 537.6 eV, the median of seven published spectra, which span 1.1 eV. Lines are Gaussians, 1 eV wide at half height, and there are no vibrations or excitations of a second electron. Everything is for 528 to 548 eV. The edge is where the cross-section first reaches 0.25 Mb, the mean energy is weighted by it, and a peak is a maximum that stands out by 3% of the highest. An initial-state shift is the depth of r²SCAN's 1s level with no hole, less the mean in the perfect cell. For that, the levels of the half of the atoms that lie furthest from the defect are aligned with the perfect cell's. The O is the hydroxyl's, or at a vacancy the one within 4 Å whose level the vacancy changes most, up or down. It's compared with the O at the same site of the perfect film. A film's spectrum would be the mean over all its O. The initial-state shifts aren't corrected for the charged defect's periodic images or background. In, Ga and Zn count as bonded to O within 2.65, 2.35 and 2.5 Å, and to H within 2.45, 2.2 and 2.25, and H to O within 1.3.", "film's_making": "The film is modelled by 8 cubic, periodic and stoichiometric cells of 174 atoms, with no surface and no hydrogen of their own. A learned potential cooled each from a melt, at 10 K/ps from 1,900 to 700 K, at no pressure. r²SCAN relaxed the cells to zero pressure, though a cube keeps a shear stress of about 1 GPa, and aged them: it put a vacancy (neutral, and +2) or a proton at each O, or a hydride beside each metal atom, relaxed, undid that and relaxed again, and kept any form that was over 0.04 eV lower with no O–O or metal–metal bond. A wider search can still find lower ones. A sputtered or ALD film isn't made so, and its structure may differ.", "known_errors": "At three sites in r²SCAN with a whole hole, a 3×3×3 mesh in place of the four k-points changed the cross-section by 1% on average, and moved the edge and peaks by at most 0.1 eV, though a faint peak can come or go. No larger cell was tried, and no second code has repeated a spectrum.", "lab_check": "Six measured peaks of crystalline β-Ga₂O₃, In₂O₃ and Mg(OH)₂ were compared with our nearest ones. On the scale that we had fixed beforehand, from the highest peaks of ZnO and MgO, r²SCAN's with a whole hole were 1.0 eV off on average, or 30% of the peaks' spacing, which misses our bar of 15%. That matched different peaks of MgO, so after seeing the spectra we set the scale here on ZnO alone. On it the miss is 0.5 eV (15%) with a whole hole in either functional, which is no fresh test. Half a hole does as well on the oxides, but gives no separate first peak in the hydroxide. The heights weren't checked, and we found no measured spectrum of a film like these or of a defect.", "series": "O K edges: added H atoms in amorphous Ga–Zn oxide (Ga:Zn = 5:1)", "cell": {"name": "cell 3, site 162", "atoms_with_no_defect": "Ga60 Zn12 O102", "side_Å": 12.83, "film's_density_g/cm³": 5.2}, "charge": "+1", "hydrogen_is": "a hydroxyl", "atoms_within_4_Å_of_the_defect_or_described_below,_by_their_numbers_in_this_cell,_xyz_in_Å": "H 174: 0.00 0.00 0.00; O 166: 0.56 0.82 -0.03; O 122: -1.00 -1.28 0.04; Ga 23: -1.20 -1.01 -1.80; Ga 22: 1.66 0.89 1.47; Ga 16: 0.26 2.11 -1.45; O 162: -0.79 0.85 -2.36; Zn 71: -1.47 -1.08 1.99; O 105: 2.94 -0.51 0.75; O 95: 1.06 -0.19 2.88; Zn 68: -1.61 2.23 1.49; O 113: -2.88 1.37 0.11; O 171: 0.10 2.28 2.35; O 96: 0.24 -1.42 -2.96; O 135: -1.79 0.62 2.80; Ga 35: -1.13 -3.25 0.05; O 104: 2.64 0.50 -2.19; O 75: -1.11 3.26 -0.63; Ga 5: 3.31 -0.79 -1.04; O 94: -1.10 -2.93 1.99; O 163: 1.67 3.20 -0.83; O 148: -3.03 -0.44 -2.17; O 159: -1.52 -2.93 -1.87; O 143: 2.73 2.36 1.58; Ga 36: -0.14 1.02 3.82; Zn 66: 1.50 -0.19 -3.67", "O": "atom 166", "is": "a hydroxyl's O", "neighbours_(and_how_many_O_each_metal_has)": "Ga at 1.87 Å (5 O), Ga at 1.94 Å (5 O); H at 0.994 Å", "from_the_defect_Å": 0.99, "in_the_perfect_film": "Ga at 1.83 Å (4 O), Ga at 1.95 Å (5 O), Zn at 2.07 Å (4 O)", "moved_from_there_Å": 0.31, "initial-state_shift_in_r²SCAN_eV": 0.52, "of_which_the_change_from_the_perfect_film_eV": 0.79, "absorption_in_the_perfect_film": {"cross-section_in_Mb_at_every_0.5_eV_from_528_eV": {"r²SCAN, whole hole": "0.00 0.00 0.00 0.00 0.00 0.00 0.01 0.03 0.11 0.26 0.49 0.86 1.21 1.25 1.09 0.94 0.87 0.81 0.79 0.79 0.82 0.79 0.64 0.55 0.56 0.61 0.60 0.52 0.42 0.37 0.36 0.33 0.31 0.28 0.25 0.24 0.26 0.27 0.28 0.29 0.31", "r²SCAN, half a hole": "0.00 0.00 0.00 0.00 0.00 0.00 0.02 0.06 0.13 0.22 0.38 0.64 0.93 1.11 1.10 1.05 1.06 1.02 0.95 0.97 1.07 0.99 0.83 0.75 0.79 0.85 0.82 0.67 0.57 0.53 0.49 0.45 0.39 0.33 0.30 0.30 0.30 0.31 0.31 0.33 0.36", "LAK, whole hole": "0.00 0.00 0.00 0.00 0.00 0.00 0.01 0.04 0.12 0.27 0.51 0.87 1.18 1.22 1.07 0.92 0.85 0.79 0.76 0.75 0.78 0.75 0.61 0.53 0.54 0.58 0.58 0.51 0.42 0.36 0.34 0.32 0.30 0.29 0.25 0.24 0.26 0.27 0.27 0.28 0.31"}, "peaks_in_eV_(and_Mb)": {"r²SCAN, whole hole": "534.3 (1.27), 538.1 (0.83), 540.7 (0.62)", "r²SCAN, half a hole": "534.7 (1.12), 538.1 (1.07), 540.6 (0.86)", "LAK, whole hole": "534.3 (1.23), 540.7 (0.59)"}, "edge_eV": {"r²SCAN, whole hole": 532.48, "r²SCAN, half a hole": 532.62, "LAK, whole hole": 532.44}, "mean_energy_eV": {"r²SCAN, whole hole": 538.33, "r²SCAN, half a hole": 538.77, "LAK, whole hole": 538.29}}, "absorption_with_the_defect": {"cross-section_in_Mb_at_every_0.5_eV_from_528_eV": {"r²SCAN, whole hole": "0.00 0.00 0.00 0.00 0.00 0.00 0.00 0.00 0.00 0.00 0.02 0.07 0.17 0.34 0.59 0.87 0.98 0.95 0.86 0.77 0.83 0.99 1.12 1.31 1.39 1.25 0.97 0.76 0.68 0.62 0.56 0.52 0.51 0.49 0.46 0.42 0.38 0.36 0.34 0.33 0.33", "r²SCAN, half a hole": "0.00 0.00 0.00 0.00 0.00 0.00 0.00 0.00 0.00 0.01 0.04 0.09 0.15 0.25 0.42 0.62 0.76 0.80 0.71 0.68 0.76 0.82 0.85 0.94 1.05 1.21 1.36 1.30 1.20 1.10 0.95 0.85 0.80 0.74 0.67 0.58 0.52 0.49 0.46 0.44 0.40", "LAK, whole hole": "0.00 0.00 0.00 0.00 0.00 0.00 0.00 0.00 0.00 0.00 0.02 0.06 0.16 0.31 0.54 0.82 0.98 0.98 0.90 0.79 0.81 0.96 1.10 1.26 1.35 1.22 0.96 0.74 0.64 0.60 0.56 0.51 0.50 0.49 0.45 0.42 0.39 0.36 0.35 0.34 0.33"}, "peaks_in_eV_(and_Mb)": {"r²SCAN, whole hole": "536.1 (0.98), 539.9 (1.39)", "r²SCAN, half a hole": "536.4 (0.80), 541.1 (1.36)", "LAK, whole hole": "536.2 (0.99), 539.9 (1.35)"}, "edge_eV": {"r²SCAN, whole hole": 534.25, "r²SCAN, half a hole": 534.5, "LAK, whole hole": 534.32}, "mean_energy_eV": {"r²SCAN, whole hole": 540.1, "r²SCAN, half a hole": 540.95, "LAK, whole hole": 540.12}}, "change_from_the_perfect_film_eV": {"edge": {"r²SCAN, whole hole": 1.77, "r²SCAN, half a hole": 1.88, "LAK, whole hole": 1.88}, "mean energy": {"r²SCAN, whole hole": 1.77, "r²SCAN, half a hole": 2.18, "LAK, whole hole": 1.83}}, "run_times": ["r²SCAN ground state, with core levels and field gradients, in VASP, 2 runs (174 to 175 atoms): 626 to 633 s each on 16 vCPUs (Intel Xeon).", "r²SCAN single point with a core hole, and its absorption at that density, in VASP, 2 runs (174 to 175 atoms): 1,492 to 1,998 s each on 16 vCPUs (AMD EPYC, Intel Xeon).", "r²SCAN single point with half a core hole, and its absorption at that density, in VASP, 2 runs (174 to 175 atoms): 1,955 to 3,566 s each on 16 vCPUs (AMD EPYC).", "LAK single point with a core hole, and its absorption at that density, in VASP, 2 runs (174 to 175 atoms): 1,775 to 2,057 s each on 16 vCPUs (AMD EPYC, Intel Xeon).", "LAK ground state, with core levels and field gradients, in VASP, 2 runs (174 to 175 atoms): 780 to 812 s each on 16 vCPUs (AMD EPYC)."]}